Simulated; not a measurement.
{"formula": "NaSrAs", "space_group": "P-62m", "property": "spin–orbit splittings at the band edges", "method": {"name": "r²SCAN with spin–orbit coupling", "program": "dft", "known_error": "In our tests on 11 semiconductors with no atom heavier than tellurium, r²SCAN's split-off energies were typically 5% under the measured ones (in Carrier and Wei, arXiv:cond-mat/0403409), while its gaps are usually too narrow, and its spin splittings have had only one test against measurement (Sakano et al., arXiv:1205.3005)."}, "notes": ["The bands, and so the gap, were made self-consistent with spin–orbit coupling, with no atom moved.", "The remaining notes are on the crystal's structure and ground state.", "The gap in r²SCAN+rVV10 is typically 20 to 30% too narrow, by our tests."], "caution": "Some of these results are doubtful; see the notes after them.", "values": {"r²SCAN_gap_without_the_coupling_eV": 1.51, "r²SCAN_gap_with_the_coupling_eV": 1.47, "valence_top_at": "Γ", "conduction_bottom_at": "Γ", "valence_spin_splitting_meV": 0, "valence_spin_splitting_coefficient_α_eV_Å": "under 0.05", "conduction_spin_splitting_meV": 0, "conduction_spin_splitting_coefficient_α_eV_Å": "under 0.05"}, "structure": {"cell": {"a": 7.79, "c": 4.57}, "sites": [["Na", "3f", 0.2416, 0, 0], ["Sr", "3g", 0.5842, 0, 0.5], ["As", "1b", 0, 0, 0.5], ["As", "2c", "1/3", "2/3", 0]], "relaxed_in": "r²SCAN+rVV10", "starting_structure": "a measured one from the Crystallography Open Database"}, "ground_state": {"method": "r²SCAN+rVV10", "program": "dft", "energy_above_hull_meV_per_atom": 0, "magnetic_order": "none"}, "notes_on_the_results": {"notes": ["Without the coupling, the valence edge at Γ has three levels within 208 meV. With it, the second pair of levels there lies 176 meV lower than the first, and the third 294 meV lower. The closest fit to one threefold level has a split-off energy of 150 meV. That doesn't count as a value, since without the coupling another level lies only 49 meV beyond them, and may be among those pairs.", "Without the coupling, the conduction edge isn't a threefold level that lies clear of the other bands, so it gets no split-off energy.", "Spins at the valence edge: the band's two branches lie within 1 meV of each other. Near Γ they have no splitting that is linear in k, or one with a coefficient under 0.05 eV Å.", "Spins at the conduction edge: the band's two branches lie within 1 meV of each other. Near Γ they have no splitting that is linear in k, or one with a coefficient under 0.05 eV Å."]}, "run_times": {"this_property": ["r²SCAN single point, 2 runs (9 atoms): 9 s (45 k-points) and 12 s (200 k-points) on 4 vCPUs (AMD EPYC).", "r²SCAN single point with band energies, 2 runs (9 atoms, 45 k-points): 9 s (bands at 3 k-points) and 21 s (bands at 52 k-points) on 4 vCPUs (AMD EPYC).", "r²SCAN+SOC single point with band energies (9 atoms, 45 k-points, with a search for the band edges over many further k-points): 20 s on 16 vCPUs (AMD EPYC).", "Together these used 8.7 vCPU-minutes."]}}